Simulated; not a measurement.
{"reaction": "P(tBu)3 → PH(tBu)2 + Me2C=CH2", "what": "β-Hydride elimination from tBu in tris(tert-butyl)phosphine, in the gas", "ligands": {"tBu": "tert-butyl"}, "about": "Each species is calculated as one uncharged molecule in vacuum, in its lowest form found, whatever its form in a real solid, liquid or vapour. Molecules are chosen to fill series, and some have never been made.", "series": ["β-Hydride elimination from tBu in M(tBu)3, in the gas", "β-Hydride elimination from X in PX3, in the gas"], "method": {"program": "The DFT code, in Gaussian basis sets, with all electrons and scalar relativity (X2C).", "structures": "Shapes, conformers and spins were searched with the learned potential OrbMol-v2. The lowest few of each spin were then relaxed in PBE0-D3(BJ), which also gave the harmonic vibrations. That used x2c-TZVPPall on C and H, and the energies' basis on other atoms.", "energies": "Single points on those structures, each with a search for lower electronic states, in x2c-TZVPPall (quadruple zeta from K on) with added diffuse functions, and with no counterpoise correction. Open shells are unrestricted, and so is a singlet where that lowers it. Each species has the spin that is lowest in ωB97M-V, which is the main method. ωB97M(2) is a double hybrid.", "CCSD(T)": "On restricted Hartree–Fock orbitals, in x2c-TZVPPall, plus MP2's change on going to x2c-QZVPPall with added diffuse functions. Hf to Hg instead have cc-pwCVTZ-PP and cc-pwCVQZ-PP, with core potentials. The valence is correlated, with any shells just under it, and the rest is frozen. It isn't extrapolated to a complete basis.", "thermal_terms": "An ideal gas at 1 bar, of rigid rotors with PBE0-D3(BJ)'s unscaled harmonic vibrations. The entropy of modes under about 100 cm⁻¹ is damped by Grimme's formula. Only one conformer counts, so entropies and free energies of floppy molecules are rough. All the methods share these terms, and the spin–orbit shift.", "charges_and_bond_orders": "Intrinsic charges and spin populations come from the DFT code's own form of intrinsic atomic orbitals, and bond orders are Wiberg–Mayer indices in similar orbitals.", "spin_orbit_coupling": "Only degenerate radicals' first-order lowering is counted, from their PBE0 orbitals, or for a free atom from the DFT code's built-in PBE atom."}, "check_against_measurements": "This kind of step is unchecked, as the check had no such case. On 16 measured enthalpies of reductive elimination (of H2, CH4, SiH4 or a halogen, mostly from groups 13 and 14), ωB97M-V is off by a mean of 11 kJ/mol (3.7%), and passes the marks that were set beforehand.", "check_of_the_search": "Of 139 random reactions that were searched again, with 2.5 times the effort and other random starts, 0 of 263 species and 2 of 32 saddles came out over 4 kJ/mol lower. The largest fall in a barrier was 41 kJ/mol (13%). The reaction enthalpies moved by a mean of 0.1 kJ/mol (0.04%). That leaves out 1 whose repeat hadn't ended.", "products_less_reactants": {"enthalpy_at_298_K_kJ_per_mol": {"ωB97M-V": 37.4, "PBE0-D3(BJ)": 42.2, "r²SCAN-D4": 31.8, "ωB97M(2)": 39.4, "CCSD(T)": 39.3}, "agreement": "The 5 values agree on its sign. They span 10 kJ/mol, or 28% of ωB97M-V's.", "its_parts_kJ_per_mol": {"ωB97M-V electronic energy": 54.3, "spin–orbit shift": 0.0, "PBE0-D3(BJ) zero-point energy": -20.2, "heating to 298 K": 3.3}, "PBE0-D3(BJ)_entropy_at_298_K_J_per_mol_K": 214, "ωB97M-V_Gibbs_energy_at_1_bar_kJ_per_mol": {"298 K": -26, "500 K": -69, "700 K": -110}, "D3(BJ)_dispersion's_part_of_PBE0's_value_kJ_per_mol": 32.2}, "barrier": {"path": "One step, in the reactant's spin, in which a hydrogen moves from the ligand's β carbon to the centre, through a four-membered ring. No other mechanism was searched, and one may be faster.", "search": "It's the lowest found in 32 tries with the learned potential OrbMol-v2, refined in PBE0-D3(BJ). Only the potential's own saddle, which lies close by, was followed downhill to both sides.", "check_against_measurements": "This reaction counts as unchecked, as the check had too few cases like it. A check on 9 measured activation energies (of β-hydride elimination from alkyls of B, Al and Ga, and of the decay of SiH4, Si2H6 and GeH4) missed its marks, as only 5 gave a saddle in PBE0. With ωB97M-V added for such saddles, 9 of the same cases give one, and ωB97M-V is off by a mean of 10 kJ/mol (6.3%), and most on Si2H6, whose saddle lies under its products. Its changes between like molecules are 83% off, and too few are clear for a verdict.", "from_the_separate_reactants_to_the_saddle_without_tunnelling": {"enthalpy_at_298_K_kJ_per_mol": {"ωB97M-V": 287.1, "PBE0-D3(BJ)": 261.6, "r²SCAN-D4": 250.3, "ωB97M(2)": 284.0, "CCSD(T)": 279.6}, "agreement": "The 5 values agree on its sign. They span 37 kJ/mol, or 13% of ωB97M-V's.", "its_parts_kJ_per_mol": {"ωB97M-V electronic energy": 307.1, "spin–orbit shift": 0.0, "PBE0-D3(BJ) zero-point energy": -21.3, "heating to 298 K": 1.3}, "PBE0-D3(BJ)_entropy_at_298_K_J_per_mol_K": 19, "ωB97M-V_Gibbs_energy_at_1_bar_kJ_per_mol": {"298 K": 282, "500 K": 278, "700 K": 275}, "D3(BJ)_dispersion's_part_of_PBE0's_value_kJ_per_mol": -0.3}, "saddle_in_PBE0-D3(BJ)": {"imaginary_wavenumber_cm⁻¹": 1017, "breaking": [{"bond": "C–H", "length_Å": 1.942, "order": 0.16}, {"bond": "P–C", "length_Å": 1.916, "order": 0.86}], "forming": [{"bond": "P–H", "length_Å": 1.475, "order": 0.79}], "moving_hydrogen's_intrinsic_charge_e": 0.06, "centre's_intrinsic_charge_e": 0.74, "atoms_Å": "P 0.000 0.000 0.000; C -1.252 1.722 1.863; C -1.510 0.469 1.028; C -2.784 0.702 0.216; C -1.801 -0.730 1.936; H -1.027 2.586 1.237; H -2.156 1.954 2.432; H -0.441 1.598 2.577; H -3.048 -0.165 -0.382; H -3.590 0.904 0.931; H -2.715 1.558 -0.450; H -2.679 -0.500 2.546; H -0.986 -0.973 2.612; H -2.032 -1.617 1.343; C -0.223 2.437 -1.543; C 0.005 0.940 -1.669; C -1.100 0.132 -2.233; C 1.324 0.679 -2.381; H 0.551 2.928 -0.947; H -0.201 2.874 -2.544; H -1.191 2.677 -1.107; H -0.606 -1.081 -0.799; H -2.065 0.611 -2.341; H -0.823 -0.505 -3.068; H 1.227 1.057 -3.403; H 2.175 1.177 -1.910; H 1.534 -0.390 -2.450; C 2.103 1.483 1.206; C 1.558 0.059 1.196; C 2.559 -0.854 0.487; C 1.405 -0.458 2.618; H 1.461 2.174 1.752; H 2.238 1.874 0.196; H 3.086 1.492 1.689; H 2.192 -1.881 0.433; H 3.501 -0.862 1.046; H 2.779 -0.523 -0.526; H 2.389 -0.449 3.100; H 1.051 -1.491 2.638; H 0.742 0.147 3.234"}}, "rates": {"method": "Transition-state theory for this one path, with no tunnelling or recrossing. It's capped where the step or its reverse would outrun the collisions of hard spheres 5 Å across. It's the forward rate alone, in the high-pressure limit, so a small molecule at a reactor's pressure can be far slower, and a surface far faster. The rates aren't checked against measurements, and an error of 10 kJ/mol changes one 8-fold at 300 °C. The methods share their entropies, whose error can be tenfold too, and isn't in the spread.", "200 °C": {"log10_of_the_rate_per_s": {"ωB97M-V": -17.8, "PBE0-D3(BJ)": -15.0, "r²SCAN-D4": -13.7, "ωB97M(2)": -17.4, "CCSD(T)": -17.0}, "spread_across_methods_in_powers_of_ten": 4.1, "in_ωB97M-V": {"set_by": "the saddle", "ΔH_kJ_per_mol": 288, "log10_of_the_prefactor_of_exp(−ΔH/RT)_per_s": 14.0}}, "300 °C": {"log10_of_the_rate_per_s": {"ωB97M-V": -12.2, "PBE0-D3(BJ)": -9.9, "r²SCAN-D4": -8.8, "ωB97M(2)": -11.9, "CCSD(T)": -11.5}, "spread_across_methods_in_powers_of_ten": 3.4, "in_ωB97M-V": {"set_by": "the saddle", "ΔH_kJ_per_mol": 288, "log10_of_the_prefactor_of_exp(−ΔH/RT)_per_s": 14.1}}, "400 °C": {"log10_of_the_rate_per_s": {"ωB97M-V": -8.2, "PBE0-D3(BJ)": -6.3, "r²SCAN-D4": -5.4, "ωB97M(2)": -8.0, "CCSD(T)": -7.6}, "spread_across_methods_in_powers_of_ten": 2.9, "in_ωB97M-V": {"set_by": "the saddle", "ΔH_kJ_per_mol": 288, "log10_of_the_prefactor_of_exp(−ΔH/RT)_per_s": 14.1}}}, "species": [{"species": "P(tBu)3", "name": "tris(tert-butyl)phosphine", "formula": "C12H27P", "spin": "singlet", "starts_relaxed": {"by the learned potential": 32, "by DFT, until clearly higher": 1}, "in_PBE0-D3(BJ)": {"bonds_to_the_centre": [{"ligand": "tBu", "count": 3, "distances_Å": {"P–C": 1.91}, "bond_order": 0.92, "relaxed_force_constant_N_per_m": 208, "ligand's_intrinsic_charge_e": -0.14}], "angles_degrees": {"C–P–C": [107]}, "centre's_charge_e": {"intrinsic": 0.41, "Bader": 1.1}, "dipole_moment_D": 1.17, "highest_filled_level_eV": -5.85, "orbital_gap_eV": 5.64, "zero_point_energy_kJ_per_mol": 969.5, "entropy_at_298_K_J_per_mol_K": 523, "strongest_harmonic_infrared_bands_[cm⁻¹,km/mol]": [[1199, 49], [3039, 366], [3110, 116], [3117, 86], [3151, 56]], "atoms_Å": "P 0.000 0.000 0.000; C -1.231 2.028 1.751; C -1.440 0.690 1.048; C -2.686 0.798 0.167; C -1.781 -0.383 2.091; H -0.994 2.830 1.053; H -2.152 2.307 2.274; H -0.439 1.986 2.497; H -2.876 -0.128 -0.378; H -3.549 0.985 0.813; H -2.633 1.618 -0.546; H -2.701 -0.091 2.609; H -1.010 -0.514 2.844; H -1.954 -1.349 1.613; C -0.118 2.543 -1.487; C 0.083 1.035 -1.603; C -0.969 0.455 -2.559; C 1.426 0.780 -2.288; H 0.611 3.009 -0.825; H -0.004 2.998 -2.477; H -1.113 2.804 -1.129; H -0.837 -0.622 -2.674; H -1.991 0.636 -2.238; H -0.846 0.920 -3.542; H 1.383 1.199 -3.298; H 2.262 1.254 -1.778; H 1.634 -0.287 -2.383; C 2.141 1.755 1.015; C 1.614 0.323 0.969; C 2.685 -0.593 0.363; C 1.436 -0.170 2.406; H 1.421 2.448 1.447; H 2.418 2.128 0.030; H 3.043 1.785 1.635; H 2.341 -1.628 0.334; H 3.582 -0.550 0.989; H 2.977 -0.308 -0.644; H 2.417 -0.182 2.891; H 1.041 -1.187 2.437; H 0.790 0.473 3.000"}}, {"species": "PH(tBu)2", "name": "bis(tert-butyl)phosphine", "formula": "C8H19P", "spin": "singlet", "starts_relaxed": {"by the learned potential": 32, "by DFT, until clearly higher": 1}, "in_PBE0-D3(BJ)": {"bonds_to_the_centre": [{"ligand": "H", "count": 1, "distances_Å": {"P–H": 1.421}, "bond_order": 0.96, "relaxed_force_constant_N_per_m": 324, "ligand's_intrinsic_charge_e": -0.04}, {"ligand": "tBu", "count": 2, "distances_Å": {"P–C": 1.882}, "bond_order": 0.93, "relaxed_force_constant_N_per_m": 236, "ligand's_intrinsic_charge_e": -0.13}], "angles_degrees": {"C–P–C": [112], "C–P–H": [96, 97]}, "centre's_charge_e": {"intrinsic": 0.3, "Bader": 1.35}, "dipole_moment_D": 1.26, "highest_filled_level_eV": -6.39, "orbital_gap_eV": 6.14, "zero_point_energy_kJ_per_mol": 666.0, "entropy_at_298_K_J_per_mol_K": 447, "strongest_harmonic_infrared_bands_[cm⁻¹,km/mol]": [[1391, 40], [2376, 61], [3032, 172], [3103, 118], [3123, 53]], "atoms_Å": "P 0.000 0.000 0.000; H -0.192 1.032 0.959; C 2.389 -0.423 -1.400; C 1.601 0.686 -0.713; C 1.122 1.683 -1.772; C 2.487 1.428 0.281; H 3.209 0.012 -1.979; H 2.828 -1.116 -0.681; H 1.763 -0.996 -2.088; H 0.512 2.474 -1.330; H 0.527 1.192 -2.543; H 1.985 2.156 -2.251; H 3.340 1.871 -0.244; H 1.940 2.237 0.768; H 2.881 0.774 1.056; C -0.951 -1.423 2.073; C 0.326 -1.381 1.232; C 1.524 -1.211 2.155; C 0.444 -2.697 0.465; H -0.922 -2.288 2.742; H -1.842 -1.512 1.447; H -1.055 -0.525 2.687; H 1.538 -2.021 2.891; H 1.482 -0.266 2.699; H 2.468 -1.252 1.611; H 0.494 -3.533 1.170; H -0.420 -2.854 -0.185; H 1.341 -2.733 -0.155"}}, {"species": "Me2C=CH2", "name": "isobutene", "formula": "C4H8", "smiles": "C=C(C)C", "spin": "singlet"}], "run_times": ["search over shapes, conformers and spins, with the learned potential OrbMol-v2, 3 runs (12 to 40 atoms): 18 to 206 s each on 4 vCPUs (AMD EPYC, Intel Xeon).", "PBE0-D3(BJ) relaxations and vibrations, in the DFT code (40 atoms): 378 s on 16 vCPUs (Intel Xeon).", "single points in four functionals, with PBE0's charges and bond orders, in the DFT code, 2 runs (40 atoms): 216 to 281 s each on 16 vCPUs (AMD EPYC).", "PBE0-D3(BJ) relaxations and vibrations, in the DFT code (28 atoms): 167 s on 8 vCPUs (AMD EPYC).", "single points in four functionals, with PBE0's charges and bond orders, in the DFT code (28 atoms): 224 s on 8 vCPUs (AMD EPYC).", "PBE0-D3(BJ) relaxations and vibrations, in the DFT code (12 atoms): 16 s on 4 vCPUs (AMD EPYC).", "single points in four functionals, with PBE0's charges and bond orders, in the DFT code (12 atoms): 53 s on 4 vCPUs (AMD EPYC).", "CCSD(T) in a triple-zeta basis, and MP2 in a quadruple-zeta one, in the DFT code, 3 runs (28 to 40 atoms): 22 to 120 s each on one H200.", "CCSD(T) in a triple-zeta basis, and MP2 in a quadruple-zeta one, in the DFT code (12 atoms): 16 s on 8 vCPUs (AMD EPYC).", "search for the saddle point, with the learned potential OrbMol-v2 (40 atoms): 1,262 s on 4 vCPUs (AMD EPYC).", "PBE0-D3(BJ) saddle search and vibrations, in the DFT code (40 atoms): 241 s on 16 vCPUs (AMD EPYC)."]}